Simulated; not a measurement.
{"formula": "C3H9Cl4SSb", "space_group": "C2/c", "property": "relaxed structure and formation energy", "method": {"name": "r²SCAN+rVV10", "program": "dft", "known_error": "On molecular and organic crystals with hydrogen in our tests, none with a Hubbard U, it put 14 formation energies 0.1 eV per atom below their measured enthalpies, and made volumes 5% too small, on average. Its competing phases and elements may have used any of our builds. Put on one zero, their energies agreed within 0.13 meV per atom in nine of ten, but about one magnetic run in fifty ended in another state."}, "notes": ["The values with spin–orbit coupling rest on a further run, with no atom moved. All the others leave it out.", "The hull is built from a list of measured and predicted phases of these elements, in the same method. Most of those were relaxed by a learned potential and then loosely by DFT, which in a few left the potential's cell as it was.", "The formation energy leaves out zero-point energy, which matters with so much hydrogen.", "The groups are judged by their atoms' distances, and leave out bonds to metals.", "A label such as C1 counts that element's sites, in the structure's order.", "Our list of phases has no other structure of this formula, so none was compared.", "The gap in r²SCAN+rVV10 is typically 20 to 30% too narrow, by our tests.", "With spin–orbit coupling a gap in r²SCAN+rVV10 is usually too narrow, so it needn't be nearer the real one than the gap without."], "caution": "Some of these results are doubtful; see the notes after them.", "structure": {"cell": {"a": 12.961, "b": 13.059, "c": 12.114, "beta": 91.28}, "sites": [["Sb", "8f", 0.0419, 0.2142, 0.9286], ["C", "8f", 0.1594, 0.4313, 0.2064], ["C", "8f", 0.1833, 0.0684, 0.2383], ["C", "8f", 0.2341, 0.4383, 0.5473], ["H", "8f", 0.1082, 0.4948, 0.2245], ["H", "8f", 0.1184, 0.1115, 0.2701], ["H", "8f", 0.1269, 0.3822, 0.1419], ["H", "8f", 0.1576, 0.0236, 0.1668], ["H", "8f", 0.1776, 0.3861, 0.2798], ["H", "8f", 0.1783, 0.3839, 0.5787], ["H", "8f", 0.1983, 0.488, 0.4851], ["H", "8f", 0.1982, 0.0998, 0.4849], ["H", "8f", 0.2475, 0.1186, 0.2189], ["S", "8f", 0.2216, 0.0205, 0.8438], ["Cl", "4a", 0, 0, 0], ["Cl", "4c", 0.25, 0.25, 0], ["Cl", "8f", 0.0356, 0.2514, 0.3968], ["Cl", "8f", 0.045, 0.3982, 0.8945], ["Cl", "8f", 0.1292, 0.2051, 0.6755]], "relaxed_in": "r²SCAN+rVV10", "before_relaxation": {"source": "a measured one from the Crystallography Open Database", "space_group": "C2/c", "cell": {"a": 13.182, "b": 13.214, "c": 12.374, "beta": 91.58}, "sites": [["Sb", "8f", 0.0406, 0.2161, 0.9308], ["C", "8f", 0.1642, 0.4328, 0.2104], ["C", "8f", 0.1804, 0.0687, 0.2437], ["C", "8f", 0.2351, 0.4424, 0.5493], ["H", "8f", 0.1201, 0.4887, 0.2249], ["H", "8f", 0.1232, 0.1057, 0.2695], ["H", "8f", 0.1317, 0.3884, 0.1587], ["H", "8f", 0.1614, 0.0343, 0.1779], ["H", "8f", 0.1785, 0.3964, 0.2762], ["H", "8f", 0.1947, 0.3886, 0.5775], ["H", "8f", 0.1947, 0.4818, 0.4991], ["H", "8f", 0.208, 0.0856, 0.4872], ["H", "8f", 0.2349, 0.1148, 0.2304], ["S", "8f", 0.2205, 0.0212, 0.8426], ["Cl", "4a", 0, 0, 0], ["Cl", "4c", 0.25, 0.25, 0], ["Cl", "8f", 0.0317, 0.2521, 0.3997], ["Cl", "8f", 0.0448, 0.396, 0.8953], ["Cl", "8f", 0.1257, 0.2059, 0.6695]]}}, "values": {"formation_energy_eV_per_atom": -0.471, "energy_above_hull_meV_per_atom": 0, "cohesive_energy_eV_per_atom": 3.54, "band_gap_eV": 3.26, "gap_is_direct": true, "least_direct_gap_eV": 3.26, "density_g_per_cm3": 2.21, "volume_Å3_per_atom": 14.24, "magnetic_order": "none", "formation_energy_with_spin_orbit_eV_per_atom": -0.469, "band_gap_with_spin_orbit_eV": 3.11, "least_direct_gap_with_spin_orbit_eV": 3.11, "covalent_groups_of_non_metals_per_formula_unit": {"C3H9S": 1}, "dimensions_of_bonding": 1, "is_polar": false, "nearest_neighbours_Å": {"C–H": 1.09, "C–S": 1.78, "Sb–Cl": 2.41, "H–Cl": 2.86}, "neighbours": {"Sb": "6 Cl (3 at 2.41 to 2.53 and 3 at 2.85 to 3.29 Å)", "C1, C2 and C3": "3 H at 1.09 Å and 1 S at 1.78 to 1.79 Å", "H1, H2, H3, H4, H5, H6, H7, H8 and H9": "1 C at 1.09 Å", "S": "3 C (1 at 1.78 and 2 at 1.79 Å)", "Cl1": "4 H (2 at 2.86 and 2 at 2.89 Å) (bonded to other atoms) and 2 Sb at 2.98 Å (Sb–Cl–Sb 180°)", "Cl2": "2 Sb at 2.85 Å (180° apart)", "Cl3 and Cl4": "1 Sb at 2.41 to 2.44 Å", "Cl5": "2 Sb at 2.53 and 3.29 Å (98° apart)"}, "shortest_distances_of_other_pairs_Å": {"Sb–S": 3.6}, "lowest_mixture_of_other_formulas": [{"formula": "CH4", "space_group": "I-43m", "share_of_atoms": 0.556, "formation_energy_eV_per_atom": -0.258, "structure_is_from": "the Materials Project"}, {"formula": "SbCl3", "space_group": "Pnma", "share_of_atoms": 0.222, "formation_energy_eV_per_atom": -1.099, "structure_is_from": "the Materials Project"}, {"formula": "HCl", "space_group": "Cmc2_1", "share_of_atoms": 0.111, "formation_energy_eV_per_atom": -0.632, "structure_is_from": "the Materials Project"}, {"formula": "C", "share_of_atoms": 0.056}, {"formula": "S", "share_of_atoms": 0.056}], "energy_above_that_mixture_meV_per_atom": -14}, "measured": ["Measured at an unlisted temperature: a = 13.182 Å, b = 13.214 Å, c = 12.374 Å and β = 91.58° (Liu and Kong, Acta Crystallographica C, 2014; COD 2019398). The relaxed volume is 4.9% smaller. In the measured cell, the relaxed fractional coordinates put every atom but H within 0.09 Å of its measured place, and every H within 0.24 Å. A measured place of H is often rough, above all where it was found with X-rays, which hardly see H and put it too near the atom that it is bonded to.", "Measured: volume 14.96 Å³/atom (293 K, diffraction)."], "notes_on_the_results": {"notes": ["DFT reaches this structure both by itself and after a learned potential has taken the relaxation's first steps. No distortion of lower symmetry was looked for, except any that an order of spins or orbitals brings, so the crystal may be unstable against one.", "Through its 6 Cl, Sb shares an edge with 1 Sb, and corners with 2 Sb (Sb–Cl–Sb 180°). That count leaves out C and S.", "The strongest bonds, judged by their lengths, form chains and separate C₃H₉S groups, and the shortest contact between those is H–Cl at 2.63 Å. Between atoms other than H it is Sb–Cl at 3.29 Å.", "The formation energy is relative to rhombohedral Sb, graphite, H₂ molecules, orthorhombic S₈ and Cl₂ molecules.", "The relaxed crystal is itself among the listed phases, and the Materials Project or the COD lists a sample in its space group.", "No moments survive from a start with parallel spins.", "The band gap is direct, at Γ.", "Its band edges weren't searched for again with spin–orbit coupling, so its gap with that may be too wide."]}, "run_times": {"relaxation_and_ground_state": ["The learned potential PET-MAD, first guess at the structure, which DFT may not use (72 atoms): 25 s on 4 vCPUs (AMD EPYC).", "r²SCAN+rVV10 single point, 3 runs (72 atoms, 8 k-points): from 9 s to 17 s (spin-polarised) on 16 vCPUs (AMD EPYC), summing to 37 s.", "r²SCAN+rVV10 relaxation, 4 runs (72 atoms): from 20 s (8 k-points, 6 steps) to 36 s (8 k-points, 11 steps) on 16 vCPUs (AMD EPYC), summing to 98 s.", "r²SCAN+rVV10 single point with band energies, 2 runs (72 atoms, 12 k-points): 16 s (bands at 17 k-points) and 26 s (bands at 53 k-points) on 16 vCPUs (AMD EPYC).", "r²SCAN+rVV10+SOC single point with band energies (72 atoms, 8 k-points, bands at 10 k-points): 39 s on 16 vCPUs (AMD EPYC).", "Together these used 59 vCPU-minutes."]}}